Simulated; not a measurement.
{"formula": "CaMg2N2", "space_group": "P-3m1", "property": "point defect", "of": {"defect": "interstitial Mg"}, "method": {"name": "r²SCAN supercell at one k-point, searched from several starting structures in PBEsol, corrected for its size, and set against HSE06's band edges", "program": "VASP 6.6.1, with our DFT code for the band edges and the permittivity, and pydefect 0.10.1 for the correction"}, "notes": ["Charges from +2 to 0 were calculated, in a supercell of 90 atoms whose images lie 10.6 Å apart. There, at one mean-value k-point, away from Γ, VASP relaxed six defect structures with PBEsol, and then, with r²SCAN, the best at each charge that the defect held. A relaxation stops, often at its first step in the second functional, once it is predicted to gain under 4 meV more in the first or 8 meV in the second, and that gain is counted. One that runs out of steps may have up to 50 meV left. The size correction (after Kumagai and Oba) uses a static permittivity of 13 to 21 by axis.", "Aligned by the mean electrostatic potential, HSE06's valence-band top lies 0.53 eV below r²SCAN's, and its conduction-band bottom 0.04 eV below r²SCAN's, whose gap is 2.77 eV with the supercell's settings. Unless it is said below, a deep level stays put while those edges move, so its depth changes by that edge's shift.", "Only its likeliest places were calculated, so a lower one may have been missed. Only the nearest neighbours are listed, so longer bonds may be left out. HSE06 often makes so wide a gap too narrow, by a few tenths of an eV or, in the widest, by over 2 eV, so levels may lie further from one edge or both than is given, and one just inside the true gap may be missed. The edges' error also passes into the formation energies of charged states, and of those with a shallow or localised carrier.", "The remaining notes are on the crystal's structure and ground state.", "The gap in r²SCAN is typically 20 to 30% too narrow, by our tests."], "caution": "Some of these results are doubtful; see the notes after them.", "values": {"host_band_gap_eV": 3.25, "stable_charges": [2, 1, 0], "further_charges_may_be_stable": true, "transition_levels": [{"charges": "+2/+1", "above_valence_band_eV": 3.19, "below_conduction_band_eV": 0.06, "kind": "shallow donor"}, {"charges": "+1/0", "above_valence_band_eV": 3.24, "below_conduction_band_eV": 0.02, "kind": "shallow donor"}], "formation_energy_with_fermi_level_at_valence_band_top_eV": {"+2": -0.63, "+1": 2.57, "0": 5.81}, "formation_energy_with_fermi_level_in_mid_gap_eV": 2.63, "growth_for_these_energies": {"favours_the_defect": "most", "chemical_potentials_from_elements_at_0_K_eV": {"Mg": -0.04}, "in_equilibrium_with": ["solid Mg₃N₂ from the Materials Project", "solid CaMg₂ from the Materials Project"]}, "opposite_growth": {"chemical_potentials_from_elements_at_0_K_eV": {"Mg": -0.97}, "in_equilibrium_with": ["N₂ gas at 1000 K and 1 bar", "solid Ca₃N₂ from the Materials Project"], "adds_to_formation_energy_eV": 0.93}}, "structure": {"cell": {"a": 3.53, "c": 6.056}, "sites": [["Ca", "1a", 0, 0, 0], ["Mg", "2d", "1/3", "2/3", 0.3598], ["N", "2d", "1/3", "2/3", 0.7331]], "relaxed_in": "r²SCAN", "starting_structure": "a calculated one from the Materials Project"}, "ground_state": {"method": "r²SCAN", "program": "our DFT code", "energy_above_hull_meV_per_atom": 0, "magnetic_order": "none"}, "notes_on_the_results": {"notes": ["The level (+2/+1) is shallow: no deeper state of its electron was found by a search that began in PBEsol, and a hydrogen-like model with a calculated band mass of 0.25 free-electron masses binds it by roughly 0.059 eV. The level (+1/0) is shallow: no deeper state of its electron was found by a search that began in PBEsol, and a hydrogen-like model with a calculated band mass of 0.25 free-electron masses binds it by roughly 0.015 eV.", "At a charge of +2, it has 6 N at 2.33 Å and 6 Mg at 2.40 Å.", "From its element at 0 K, whatever else that would form, it costs 0.03 eV less.", "No run was made at a negative charge, since the search stops where PBEsol shows no level of the defect's own for more electrons, so such a state isn't ruled out.", "N₂ is taken as no richer than at 1000 K and 1 bar, and all else is at 0 K. With the Fermi level less than 0.31 eV above the valence-band top its energy is below zero, so it would form until it had pushed the Fermi level back."], "on_the_method": {"known_error": "This sort of defect wasn't checked systematically, but donors' levels deeper than 0.1 eV were 0.4 eV from measured ones on average, and anion vacancies' 0.6 eV; formation energies were 0.5 eV off for Schottky and Frenkel pairs, nearly all in halides, and a like calculation of neutral oxygen vacancies was 0.8 eV off."}}, "run_times": {"this_property": ["Our DFT code, r²SCAN single point (5 atoms, 196 k-points): 4 s on 4 vCPUs (AMD EPYC).", "Our DFT code, HSE06 single point with band energies (5 atoms, 196 k-points, bands at 2 k-points): 14 s on 16 vCPUs (AMD EPYC).", "Our DFT code, r²SCAN single point with band energies (5 atoms, 320 k-points, bands at 4 k-points): 5 s on 4 vCPUs (AMD EPYC).", "Our DFT code, r²SCAN DFPT Γ-point phonons, permittivity and Born charges with their ground state (5 atoms, 288 k-points, further k-points of its own for the field's response): 13 s on 16 vCPUs (AMD EPYC).", "pydefect, finite-size charge corrections, 5 runs: 2 to 3 s each on 4 vCPUs (AMD EPYC), summing to 14 s.", "Its runs, timed or not, include those on the perfect crystal, and any on an element, but not those behind its hull of competing phases."]}}